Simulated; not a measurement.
{"formula": "TlIn2NpCl6", "space_group": "C2/m", "property": "relaxed structure and formation energy", "method": {"name": "r²SCAN+rVV10", "program": "dft", "known_error": "On compounds of Pa to Cm in our tests, with or without rVV10, it missed over 50 measured formation enthalpies by 0.07 to 0.08 eV per atom and 147 volumes by 2.2% on average."}, "notes": ["A learned potential took the relaxation's first steps, and DFT finished it. No distortion of lower symmetry was looked for, except any that an order of spins or orbitals brings, so the crystal may be unstable against one.", "The values with spin–orbit coupling rest on a further run, with no atom moved and the spins started along c. All the others leave it out. With Pa to Cm we haven't tested the coupling's effect on the formation energy against measurement, and it can differ much between functionals and between programs.", "The hull is built from a list of measured and predicted phases of these elements, in the same method. Most of those were relaxed by a learned potential and then loosely by DFT, which in a few left the potential's cell as it was.", "In our tests the cohesive energies of Th to Cm missed by up to 1 eV per atom.", "Without spin–orbit coupling, which lowers free atoms of Tl, Pb, Bi and Po, the cohesive energy is too high.", "A label such as Cl1 counts that element's sites, in the structure's order.", "The formation energy is relative to hcp Tl, fcc In, α-Np and Cl₂ molecules.", "Our list of phases has no other structure of this formula, so none was compared.", "A partly filled 5f shell has several states in r²SCAN, and a calculation can end in one that is up to 0.1 eV per atom above the lowest, with another gap and another ranking of the magnetic orders.", "The moments on neptunium are the spins alone, without the orbital moment, which opposes the spin and is usually as large or larger. The real moments on neptunium, and their order, may be quite different, or they may vanish.", "Neptunium has no stable isotope, so this crystal is radioactive.", "Its gap is called direct or indirect in the zone of the magnetic cell, which is twice as large as the crystal's primitive cell and folds its bands. r²SCAN puts the filled 5f levels of neptunium too high and the empty ones too low, so the real gap may be much wider than r²SCAN's, as it was by 1.5 to 2 eV in our tests of three dioxides.", "With spin–orbit coupling a gap in r²SCAN+rVV10 is usually too narrow, so it needn't be nearer the real one than the gap without.", "r²SCAN+rVV10 can choose the wrong magnetic order, or give one to a crystal that really has none."], "caution": "Some of these results are doubtful; see the notes after them.", "values": {"formation_energy_eV_per_atom": -1.573, "energy_above_hull_meV_per_atom": 94, "cohesive_energy_eV_per_atom": 3.62, "band_gap_eV": 1.66, "gap_is_direct": false, "least_direct_gap_eV": 1.69, "density_g_per_cm3": 4.44, "volume_Å3_per_atom": 33.08, "magnetic_order": "antiferromagnetic", "kind_of_order_is_decided_in_this_method": true, "net_moment_μB_per_formula_unit": 0.0, "formation_energy_with_spin_orbit_eV_per_atom": -1.528, "band_gap_with_spin_orbit_eV": 1.35, "dimensions_of_bonding": 3, "is_polar": false, "nearest_neighbours_Å": {"Np–Cl": 2.72, "In–Cl": 3.09, "Tl–Cl": 3.11}, "neighbours": {"Tl": "6 Cl (4 at 3.11 and 2 at 3.19 Å)", "In": "5 Cl (2 at 3.09, 2 at 3.12 and 1 at 3.49 Å) [2 more Cl at 3.85 Å]", "Np": "6 Cl (2 at 2.72 and 4 at 2.74 Å) [NpCl₆ octahedron, angles 85 to 95°]", "Cl1": "1 Np at 2.72 Å, 1 Tl at 3.19 Å and 1 In at 3.49 Å", "Cl2": "1 Np at 2.74 Å, 2 In at 3.09 and 3.12 Å and 1 Tl at 3.11 Å"}, "lowest_mixture_of_other_formulas": [{"formula": "NpCl3", "space_group": "P6_3/m", "share_of_atoms": 0.4, "formation_energy_eV_per_atom": -2.533, "structure_is_from": "the Materials Project"}, {"formula": "Tl3InCl6", "space_group": "P4_2/m", "share_of_atoms": 0.333, "formation_energy_eV_per_atom": -1.358, "structure_is_by_analogy": true}, {"formula": "In7Cl9", "space_group": "Pa-3", "share_of_atoms": 0.178, "formation_energy_eV_per_atom": -1.137, "structure_is_from": "the Materials Project"}, {"formula": "In", "share_of_atoms": 0.089}], "energy_above_that_mixture_meV_per_atom": 94}, "structure": {"cell": {"a": 12.778, "b": 7.359, "c": 8.095, "beta": 119.65}, "sites": [["Tl", "2a", 0, 0, 0], ["In", "4i", 0.2378, 0, 0.7081], ["Np", "2d", 0, 0.5, 0.5], ["Cl", "4i", 0.2848, 0, 0.1716], ["Cl", "8j", 0.0916, 0.2494, 0.3558]], "relaxed_in": "r²SCAN+rVV10", "before_relaxation": {"source": "a calculated one from the Alexandria database", "space_group": "C2/m", "cell": {"a": 13.225, "b": 7.853, "c": 8.063, "beta": 122.26}, "sites": [["Tl", "2a", 0, 0, 0], ["In", "4i", 0.2472, 0, 0.7085], ["Np", "2d", 0, 0.5, 0.5], ["Cl", "4i", 0.2852, 0, 0.1535], ["Cl", "8j", 0.0828, 0.2616, 0.3515]]}}, "notes_on_the_results": {"notes": ["Through its 6 Cl, Tl shares edges with 2 In, and corners with 6 In and 6 Np. Through its 5 Cl, In shares edges with 1 Tl, 2 In and 1 Np, and corners with 3 Tl and 3 Np. Through its 6 Cl, Np shares edges with 2 In, and corners with 6 Tl and 6 In.", "Against the structure on which the magnetic orders were first compared, the lowest one's relaxation strains the crystal by up to 2.6% and shifts atoms by up to 0.09 Å."]}, "run_times": {"relaxation_and_ground_state": ["The learned potential PET-OMat, first guess at the structure, which DFT may not use (10 atoms): 12 s on 4 vCPUs (AMD EPYC).", "r²SCAN+rVV10 single point, 7 runs (10 atoms, spin-polarised): from 62 s (36 k-points, light settings) to 2.3 min (3×3×3 k-mesh) on 4 vCPUs, summing to 10 min.", "r²SCAN+rVV10 single point, 7 runs (spin-polarised, light settings): from 12 s (20 atoms, 15 k-points) to 58 s (40 atoms, 9 k-points) on 16 vCPUs, summing to 4.4 min.", "r²SCAN+rVV10 relaxation, 6 runs (spin-polarised): from 87 s (10 atoms, 30 k-points, 3 steps) to 11 min (20 atoms, 15 k-points, 14 steps) on 16 vCPUs, summing to 27 min.", "r²SCAN+rVV10 relaxation, with its SCF unconverged (20 atoms, 15 k-points, spin-polarised): 2.5 min on 16 vCPUs (Intel Xeon).", "r²SCAN+rVV10 single point with band energies, 3 runs (20 atoms, spin-polarised): from 2.6 min (60 k-points, bands at 24 k-points) to 4.5 min (60 k-points, bands at 54 k-points) on 16 vCPUs (Intel Xeon), summing to 9.8 min.", "r²SCAN+rVV10+SOC single point with band energies, 2 runs (20 atoms, 15 k-points): 16 min (bands at 10 k-points) and 52 min (with a search for the band edges over many further k-points) on 16 vCPUs (Intel Xeon).", "Together these used 30 vCPU-hours."]}}